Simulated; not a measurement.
{"formula": "Ni5Pt6", "space_group": "P1", "property": "electric field gradients and quadrupole couplings", "method": {"name": "r²SCAN", "program": "our DFT code", "known_error": "These runs use our DFT code's usual PAW data, as the ground state did."}, "notes": ["The gradients are for atoms at rest. Vzz is the tensor's principal value of largest size. A coupling is the size of eQVzz/h, for the isotope's tabulated quadrupole moment Q (Stone, IAEA, INDC(NDS)-0833, 2021). A site's number counts its element's sites in the structure's order.", "Spin–orbit coupling is left out, which can move the gradients at and beside Pt. In our tests it moved some heavy elements' by next to nothing, and Bi's in Bi₂Se₃ by over half.", "The gradients are those of the magnetic state, whose order, uneven filling of the orbitals or slight distortion can give a site a gradient or an asymmetry that the structure's symmetry forbids. Where it makes a site's atoms differ, the largest is given. An NQR line leaves out the hyperfine field of that order, which would split it.", "The remaining notes are on the crystal's structure and ground state.", "r²SCAN can give a metal moments that are too large, or that the real one lacks, and can choose the wrong order."], "caution": "Some of these results are doubtful; see the notes after them.", "values": {"sites": {"Ni1": {"Vzz_1e21_V_per_m2": 2.43, "asymmetry": 0.22, "isotope": "61Ni", "quadrupole_coupling_size_MHz": 9.5, "highest_NQR_line_MHz": 4.79}, "Ni2": {"Vzz_1e21_V_per_m2": 1.48, "asymmetry": 0.45, "isotope": "61Ni", "quadrupole_coupling_size_MHz": 5.79, "highest_NQR_line_MHz": 2.99}, "Ni3": {"Vzz_1e21_V_per_m2": -1.17, "asymmetry": 0.48, "isotope": "61Ni", "quadrupole_coupling_size_MHz": 4.6, "highest_NQR_line_MHz": 2.39}, "Ni4": {"Vzz_1e21_V_per_m2": 1.84, "asymmetry": 0.52, "isotope": "61Ni", "quadrupole_coupling_size_MHz": 7.22, "highest_NQR_line_MHz": 3.77}, "Ni5": {"Vzz_1e21_V_per_m2": -1.26, "asymmetry": 0.93, "isotope": "61Ni", "quadrupole_coupling_size_MHz": 4.95, "highest_NQR_line_MHz": 2.81}, "Pt1": {"Vzz_1e21_V_per_m2": -3.76, "asymmetry": 0.85, "Vzz_axis": "at 59° to its shortest bond (to Ni)"}, "Pt2": {"Vzz_1e21_V_per_m2": 2.48, "asymmetry": 0.77, "Vzz_axis": "at 82° to its shortest bond (to Ni)"}, "Pt3": {"Vzz_1e21_V_per_m2": 5.09, "asymmetry": 0.83, "Vzz_axis": "at 90° to its shortest bond (to Ni)"}, "Pt4": {"Vzz_1e21_V_per_m2": 2.82, "asymmetry": 0.6, "Vzz_axis": "at 24° to its shortest bond (to Ni)"}, "Pt5": {"Vzz_1e21_V_per_m2": 4.93, "asymmetry": 0.54, "Vzz_axis": "at 22° to its shortest bond (to Ni)"}, "Pt6": {"Vzz_1e21_V_per_m2": 2.61, "asymmetry": 0.26, "Vzz_axis": "at 43° to its shortest bond (to Ni)"}}}, "structure": {"cell": {"a": 4.587, "b": 5.988, "c": 6.02, "alpha": 107.52, "beta": 104.83, "gamma": 97.57}, "sites": [["Ni", "1a", 0, 0, 0], ["Ni", "1a", 0.0936, 0.8238, 0.3613], ["Ni", "1a", 0.3593, 0.2673, 0.4498], ["Ni", "1a", 0.7317, 0.5494, 0.9075], ["Ni", "1a", 0.9136, 0.1846, 0.6322], ["Pt", "1a", 0.1878, 0.6267, 0.7243], ["Pt", "1a", 0.2649, 0.4516, 0.0836], ["Pt", "1a", 0.4604, 0.099, 0.8083], ["Pt", "1a", 0.5435, 0.9146, 0.1849], ["Pt", "1a", 0.6535, 0.74, 0.5504], ["Pt", "1a", 0.8241, 0.3625, 0.2752]], "relaxed_in": "r²SCAN", "starting_structure": "a calculated one from the Alexandria database"}, "ground_state": {"method": "r²SCAN", "program": "our DFT code", "energy_above_hull_meV_per_atom": 48, "magnetic_order": "ferromagnetic"}, "notes_on_the_results": {"notes": ["At Pt4, a coarser mesh of k-points changes the gradient by 6%.", "At Pt6, a coarser mesh of k-points changes the gradient by 5%.", "By Löwdin's projections in our DFT code, Pt1's d orbitals hold 9.00 electrons, and dxy + dx²−y² − (dxz + dyz)/2 − dz² is +0.03, with z along the axis of Vzz; Pt3's d orbitals hold 9.04 electrons, and dxy + dx²−y² − (dxz + dyz)/2 − dz² is −0.06, with z along the axis of Vzz; Pt5's d orbitals hold 9.01 electrons, and dxy + dx²−y² − (dxz + dyz)/2 − dz² is −0.05, with z along the axis of Vzz. These counts move charge from anions to cations, so they compare only between sites with like neighbours, and to about 0.03 electron. A positive imbalance makes Vzz more positive, but uneven p orbitals, which aren't counted, often outweigh it.", "The gradient at Pt1, Pt2, Pt3, Pt4, Pt5 and Pt6 is what is left of large parts that cancel.", "The gradient at Ni1, Ni2, Ni3, Ni4 and Ni5 is less sure than the known error says. In our repeats of gradients over 0.3 × 10²¹ V/m² that passed our other checks, our DFT code's and VASP's sizes differed by over a quarter at 17 of 48 sites of Ni, against 4% of the sites of most other elements.", "At Ni1, Ni2, Ni3, Ni4 and Ni5, a coarser mesh of k-points may change the gradient by up to a quarter, or by 0.04 × 10²¹ V/m² where it is small.", "We haven't compared a gradient at Pt1, Pt2, Pt3, Pt4, Pt5 and Pt6 with measurement, so the known error doesn't cover it.", "Where the asymmetry is near 1, Vzz's sign and axis say little."]}, "run_times": {"this_property": ["Our DFT code, r²SCAN single point with electric field gradients (11 atoms, 1,350 k-points, spin-polarised): 12 min on 16 vCPUs (Intel Xeon).", "Our DFT code, r²SCAN single point with electric field gradients on a coarser k-mesh as a check (11 atoms, 616 k-points, spin-polarised): 3.0 min on 16 vCPUs (Intel Xeon).", "Our DFT code, r²SCAN single point (11 atoms, 616 k-points, spin-polarised): 6.7 min on 16 vCPUs (AMD EPYC).", "Together these used 5.9 vCPU-hours."]}}